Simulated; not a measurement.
{"formula": "KHgAs", "space_group": "P6_3/mmc", "property": "electric field gradients and quadrupole couplings", "method": {"name": "r²SCAN+rVV10", "program": "dft", "known_error": "These runs use's own PAW data, which differ from the ground state's."}, "notes": ["The gradients are for atoms at rest. Vzz is the tensor's principal value of largest size. A coupling is the size of eQVzz/h, for the isotope's tabulated quadrupole moment Q (Stone, IAEA, INDC(NDS)-0833, 2021).", "Spin–orbit coupling is left out, which can move the gradients at and beside Hg. In our tests it moved some heavy elements' by next to nothing, and Bi's in Bi₂Se₃ by over half.", "We haven't compared a gradient at Hg with measurement, so the known error doesn't cover it."], "caution": "Some of these results are doubtful; see the notes after them.", "values": {"sites": {"K": {"Vzz_1e21_V_per_m2": -0.33, "asymmetry": 0.0, "isotope": "39K", "quadrupole_coupling_size_MHz": 0.486, "highest_NQR_line_MHz": 0.243}, "Hg": {"Vzz_1e21_V_per_m2": 48.7, "asymmetry": 0.0, "Vzz_axis": "along c", "isotope": "201Hg", "quadrupole_coupling_size_MHz": 456, "highest_NQR_line_MHz": 228}, "As": {"Vzz_1e21_V_per_m2": -21.6, "asymmetry": 0.0, "isotope": "75As", "quadrupole_coupling_size_MHz": 162, "highest_NQR_line_MHz": 81.1}}}, "structure": {"cell": {"a": 4.54, "c": 9.733}, "sites": [["K", "2a", 0, 0, 0], ["Hg", "2c", "1/3", "2/3", 0.25], ["As", "2d", "1/3", "2/3", 0.75]], "relaxed_in": "r²SCAN+rVV10", "starting_structure": "a measured one from the Crystallography Open Database"}, "ground_state": {"method": "r²SCAN+rVV10", "program": "dft", "energy_above_hull_meV_per_atom": 0, "magnetic_order": "none"}, "notes_on_the_results": {"notes": ["At K and As, a coarser mesh of k-points may change the gradient by up to a quarter, or by 0.04 × 10²¹ V/m² where it is small.", "The remaining notes are on the crystal's structure and ground state.", "Learned potentials relaxed some other structures of this formula and put them higher, and DFT didn't calculate them, so one may still be lower.", "The ground state's bands, in r²SCAN+rVV10, touch or overlap only slightly, and that functional can close a real gap."]}, "run_times": {"this_property": ["r²SCAN+rVV10 single point with electric field gradients (6 atoms, 2,916 k-points): 34 s on 4 vCPUs (Intel Xeon).", "r²SCAN+rVV10 single point with electric field gradients on a coarser k-mesh as a check (6 atoms, 1,372 k-points): 18 s on 4 vCPUs (Intel Xeon).", "Together these used 3.5 vCPU-minutes."]}}